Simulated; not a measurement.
{"formula": "Y6ZnGe2S14", "space_group": "P3", "property": "elastic stiffness", "method": {"name": "r²SCAN, from the stresses under strains of about 1% with the atoms relaxed, at 0 K", "program": "dft", "known_error": "In our tests of r²SCAN on semiconductors and insulators without moments, the bulk modulus was typically 6% from the measured one (167 crystals), and the shear modulus 4%, mostly too high (57)."}, "notes": ["The constants are the independent ones, in Voigt's notation, with x along a and y in the plane of a and b.", "The first three moduli are a polycrystal's, as Hill's means of Reuss's and Voigt's bounds, and they give the sound speeds and the Debye temperature. The hydrostatic bulk modulus is a single crystal's, in the limit of zero pressure. The minimum conductivity is Cahill's estimate of what vibrations alone would carry in the same solid fully disordered, at high temperature, and isn't the crystal's.", "An elastically stable crystal can still have unstable vibrations.", "The remaining notes are on the crystal's structure and ground state.", "The gap in r²SCAN is typically 20 to 30% too narrow, by our tests."], "caution": "Some of these results are doubtful; see the notes after them.", "structure": {"cell": {"a": 9.746, "c": 5.917}, "sites": [["Y", "3d", 0.1428, 0.3592, 0], ["Y", "3d", 0.3591, 0.2178, 0.5086], ["Zn", "1a", 0, 0, 0.2921], ["Ge", "1b", "1/3", "2/3", 0.4222], ["Ge", "1c", "2/3", "1/3", 0.9335], ["S", "1b", "1/3", "2/3", 0.7943], ["S", "1c", "2/3", "1/3", 0.3043], ["S", "3d", 0.1015, 0.251, 0.5592], ["S", "3d", 0.0963, 0.5727, 0.2647], ["S", "3d", 0.2483, 0.1457, 0.0785], ["S", "3d", 0.5227, 0.0965, 0.7744]], "relaxed_in": "r²SCAN", "starting_structure": "a calculated one from the Materials Project"}, "values": {"bulk_modulus_GPa": 64.1, "shear_modulus_GPa": 29.3, "young_modulus_GPa": 76.2, "poisson_ratio": 0.3, "elastically_stable": true, "elastic_constants_GPa": {"C11": 116, "C12": 43.5, "C13": 54.8, "C33": 63.5, "C44": 42.1, "C14": 4.0, "C15": -1.5}, "density_g_per_cm3": 4.07, "hydrostatic_bulk_modulus_GPa": 61.2, "bulk_modulus_bounds_GPa": [61.2, 66.9], "shear_modulus_bounds_GPa": [24.9, 33.6], "universal_anisotropy_index": 1.8, "bulk_over_shear_modulus": 2.19, "young_moduli_along_x_y_z_GPa": [68.3, 68.3, 25.9], "linear_compressibilities_along_x_y_z_per_TPa": [2.1, 2.1, 12.1], "longitudinal_sound_speed_km_per_s": 5.03, "transverse_sound_speed_km_per_s": 2.68, "mean_sound_speed_km_per_s": 3.0, "debye_temperature_K": 323, "minimum_lattice_thermal_conductivity_W_per_m_K": 0.76}, "ground_state": {"method": "r²SCAN", "program": "dft", "energy_above_hull_meV_per_atom": 11, "magnetic_order": "none"}, "notes_on_the_results": {"notes": ["The crystal is so anisotropic that its polycrystal's shear modulus, and what follows from that, is only a rough guide."]}, "run_times": {"this_property": ["r²SCAN relaxation in a fixed cell for the elastic constants, 5 runs (23 atoms, 36 k-points): from 17 s (3 steps) to 47 s (6 steps) on 16 vCPUs (AMD EPYC), summing to 3.0 min."]}}